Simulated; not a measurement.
{"formula": "Nb3V8Sn", "space_group": "P3m1", "property": "orbital make-up of the electronic states", "method": {"name": "r²SCAN, with Löwdin's projections of the states", "program": "our DFT code", "known_error": "In our tests on 61 crystals, our DFT code and VASP agreed within 0.05 eV on a centre and 1 point on a share nine times in ten, but another choice of orbitals often changes a share by 10 to 60% of itself, and typically moves a centre by 0.1 eV, or by 0.3 for an early metal's d and 0.7 for a metal's p."}, "notes": ["Our DFT code projects the states on free atoms' orbitals, made orthogonal by Löwdin's method, and our own script averages over energy, so counts and shares are approximate.", "A shell's centre is the mean energy of the middle 80% of its filled states, over all its element's atoms, and its marks are the means around their 10% and 90% points. Its count includes its share of the bonds, so a formally empty shell has one too.", "Energies are from the Fermi level, and states are counted down to −17 eV. A shell may have gaps between its marks, so its centre is a mean and needn't be a level. Weight in a distant band can pull a mark far out, and the centre too.", "Densities of states are of both spins, and are converged to about 5%, except beside narrow peaks and in dips. Those at the Fermi level are averaged over about 0.1 eV, so beside a steep edge they take in its tail.", "The rest of the states lies in shells that aren't named, such as most elements' outer s, or in no orbital, as between the atoms. Most metals' empty p shells aren't projected on, so their neighbours' counts and shares take in part of that weight.", "These states are calculated without spin–orbit coupling, which would split Sn 5p."], "values": {"filled_shells": {"Nb 4d": {"electrons_per_atom": 4.3, "centre_eV": -1.68, "lower_mark_eV": -3.4, "upper_mark_eV": -0.5}, "V 3d": {"electrons_per_atom": 4.0, "centre_eV": -1.4, "lower_mark_eV": -3.1, "upper_mark_eV": -0.3}, "Sn 5s": {"electrons_per_atom": 1.3, "centre_eV": -8.49, "lower_mark_eV": -9.1, "upper_mark_eV": -5.2}, "Sn 5p": {"electrons_per_atom": 3.1, "centre_eV": -3.54, "lower_mark_eV": -5.1, "upper_mark_eV": -1.3}}, "states_at_the_fermi_level_per_eV_per_atom": 0.86, "mean_states_per_eV_per_atom_in_ranges_from_the_fermi_level": {"−1.5 to 0 eV": 1.59, "−0.3 to 0 eV": 1.23, "0 to 0.3 eV": 1.05, "0 to 1.5 eV": 0.86}, "shares_at_the_fermi_level_percent": {"V 3d": 68, "Nb 4d": 16, "Sn 5p": 1, "the rest": 14}, "states_at_the_fermi_level_per_eV_per_atom_of_its_element": {"Nb 4d": 0.56, "V 3d": 0.88, "Sn 5s": 0.013, "Sn 5p": 0.14}}, "structure": {"cell": {"a": 5.034, "c": 8.303}, "sites": [["Nb", "1a", 0, 0, 0], ["Nb", "1a", 0, 0, 0.3697], ["Nb", "1b", "1/3", "2/3", 0.4909], ["V", "1c", "2/3", "1/3", 0.4343], ["V", "1c", "2/3", "1/3", 0.9391], ["V", "3d", 0.4988, 0.5012, 0.1856], ["V", "3d", 0.8361, 0.1639, 0.6769], ["Sn", "1b", "1/3", "2/3", 0.8683]], "relaxed_in": "r²SCAN", "starting_structure": "a calculated one from the Alexandria database"}, "ground_state": {"method": "r²SCAN", "program": "our DFT code", "energy_above_hull_meV_per_atom": 53, "magnetic_order": "none"}, "notes_on_the_results": {"notes": ["Within 1.5 eV of the Fermi level the density of states, per eV and atom and averaged over about 0.1 eV, is highest (2.17) at −1.10 eV. It stays above half of that from −1.78 to −0.08 eV, which reaches beyond those 1.5 eV. Within 1.5 eV of the Fermi level it is lowest (0.54) at +0.80 eV."]}, "run_times": {"this_property": ["Our DFT code, r²SCAN single point with density of states (12 atoms, 320 k-points, 1,800-point k-mesh for the density of states): 40 s on 16 vCPUs (AMD EPYC)."]}}